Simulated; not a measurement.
{"material": "amorphous Hf₈₂Sc₁₂Si₆ oxynitride with 30% N", "nominal_atomic_percent": {"Hf": 30.52, "N": 18.83, "O": 43.95, "Sc": 4.47, "Si": 2.23}, "how_its_cells_were_made": "The learned potential PET-MAD-S 1.6 cooled 6 melts of about 100 atoms (starting temperature 4300 to 4500 K) at 95 to 880 K/ps, with its pressure corrected to DFT's, to 45% of their starting temperature, and then to 300 K in a few ps. VASP, in r²SCAN+rVV10 without spin, then relaxed each glass's atoms and volume at 0 K. Springs kept the hot anions from pairing. So fast a quench leaves more disorder than a real glass has, and the composition may really crystallise or unmix.", "cell": "Number 4 of 6. One cell's values scatter about the glass's.", "atoms_in_the_cell": {"Hf": 32, "N": 20, "O": 46, "Sc": 4, "Si": 3}, "structure": {"method": "A learned potential's quench, last relaxed in r²SCAN+rVV10 by our DFT code.", "cubic_cell_side_angstrom": 10.91, "positions_angstrom": {"Hf": [[9.2, 5.48, 6.94], [8.78, 6.27, 3.76], [6.1, 7.89, 1.12], [9.4, 10.24, 7.43], [2.87, 4.05, 7.07], [4.68, 3.43, 3.88], [3.47, 9.77, 9.68], [5.66, 1.7, 1.36], [4.14, 6.26, 9.13], [4.67, 10.15, 3.14], [7.03, 0.92, 4.29], [7.56, 4.81, 9.34], [1.64, 3.08, 4.14], [8.4, 1.9, 9.95], [2.73, 7.56, 1.42], [10.87, 4.72, 1.5], [7.76, 2.46, 7.02], [3.32, 4.53, 1.3], [1.75, 9.76, 5.59], [2.48, 1.66, 0.58], [1.08, 7.54, 7.89], [7.09, 4.8, 1.57], [1.08, 1.04, 8.19], [10.25, 0.79, 4.71], [0.45, 10.0, 10.76], [8.18, 10.49, 1.15], [6.44, 8.97, 8.84], [6.02, 5.86, 6.51], [1.62, 6.33, 4.44], [10.45, 8.61, 2.93], [0.42, 4.27, 9.35], [9.34, 7.36, 10.72]], "N": [[4.88, 10.02, 7.92], [9.31, 3.47, 8.66], [9.9, 9.11, 0.96], [2.21, 7.76, 5.96], [8.57, 2.24, 4.98], [5.22, 1.44, 3.47], [5.73, 7.24, 8.19], [6.84, 6.58, 2.64], [2.11, 0.46, 9.88], [1.17, 3.37, 0.27], [5.4, 3.79, 1.95], [9.63, 1.12, 0.45], [4.06, 5.66, 7.03], [3.39, 5.34, 3.29], [7.38, 4.48, 7.22], [10.55, 2.42, 3.14], [2.16, 8.92, 0.12], [4.24, 2.59, 10.76], [4.44, 8.2, 2.44], [8.76, 4.38, 2.66]], "O": [[0.21, 9.11, 7.04], [8.63, 10.51, 5.49], [0.99, 0.48, 1.58], [10.84, 8.11, 9.54], [7.68, 8.77, 10.61], [6.53, 2.53, 8.88], [0.2, 9.83, 4.42], [3.39, 2.86, 5.39], [9.63, 10.89, 2.81], [8.6, 8.38, 3.69], [1.7, 5.83, 1.08], [9.87, 6.69, 1.89], [1.31, 1.23, 4.83], [10.54, 0.89, 6.71], [10.53, 10.8, 9.07], [2.83, 2.8, 2.53], [0.74, 4.77, 3.3], [8.21, 0.81, 8.19], [2.35, 5.18, 8.98], [6.22, 10.01, 4.49], [2.96, 8.03, 8.59], [7.68, 3.52, 0.06], [1.26, 2.98, 7.99], [7.49, 1.26, 2.33], [4.05, 0.33, 1.39], [6.94, 0.67, 10.81], [10.6, 6.97, 4.46], [8.04, 6.68, 5.73], [2.4, 0.03, 7.14], [10.15, 5.4, 10.59], [6.48, 9.7, 1.94], [3.66, 10.12, 4.98], [9.56, 4.59, 5.06], [6.18, 1.58, 6.13], [5.83, 4.81, 4.75], [4.2, 6.25, 0.38], [5.37, 4.61, 9.39], [5.04, 8.79, 10.45], [0.15, 5.79, 7.72], [1.54, 7.92, 2.99], [7.88, 8.94, 7.42], [8.64, 6.42, 8.7], [7.3, 6.21, 0.05], [4.1, 2.56, 7.97], [1.58, 4.61, 5.62], [5.56, 7.59, 5.39]], "Sc": [[4.39, 0.69, 6.63], [5.07, 6.57, 3.68], [7.5, 8.73, 5.33], [4.17, 8.21, 6.74]], "Si": [[10.44, 1.18, 1.91], [9.27, 3.39, 3.93], [5.0, 2.98, 9.3]]}}, "density": {"method": "The volume that VASP's r²SCAN+rVV10 gave after the learned potential's quench.", "known_error": "It was 4% from the measured density (root mean square) in 45 oxide glasses and dense films.", "g_per_cm3": 8.94}, "thermal_conductivity": {"method": "Calculated by the harmonic theory of Allen and Feldman, in r²SCAN+rVV10 without spin, by our plane-wave PAW DFT code. That relaxed the cell's atoms again at its volume, to 0.003 eV/Å, and found its force constants by perturbation theory, at 500 eV and Γ. They were interpolated to 4×4×4 wavevectors, with the long-ranged forces of the Born charges. A mode's diffusivity sums its couplings to the others by the heat flux, and we gave that sum's delta function a Gaussian's standard deviation of 1.1 meV, which is four spacings of the lower half of the modes. The modes have Bose–Einstein statistics, and the structure is frozen at every temperature. Anharmonicity, the long free paths of sound waves, any electrons' heat and a film's interfaces are left out.", "known_error": "It usually reads low, and it failed its check on films. For about 55 bulk oxide glasses at room temperature, it gave a median 0.8 of the measured value, and 0.65 to 1.1 for eight in ten. About a quarter of those were measured as diffusivities, which we multiplied by our own heat capacities. For 19 oxide and nitride films the median was 0.8 too, but that range was 0.5 to 1.6, and it predicted the changes between one laboratory's films no better than assuming none. In–Zn and In–Ga–Zn oxides read 0.45 to 0.75, and no oxide of Hf or Zr could be checked. Other temperatures are nearly unchecked, and the cold values can be much lower still, as Si₃N₄'s was at 100 K.", "at_300_k_w_per_m_k": 0.783, "along_x_y_and_z_at_300_k_w_per_m_k": [0.772, 0.736, 0.84], "by_temperature_w_per_m_k": {"100 K": 0.386, "150 K": 0.53, "200 K": 0.641, "250 K": 0.723, "300 K": 0.783, "400 K": 0.858, "500 K": 0.9, "600 K": 0.925}}, "dielectric_response": {"method": "Perturbation theory in r²SCAN+rVV10 by our DFT code, on a shifted 2×2×2 mesh, with the ions' part from the harmonic modes at Γ. One soft mode can dominate that part in a cell.", "known_error": "These weren't themselves checked against measurements. In 356 oxide cells both constants were a median 2% above those of a method in VASP, whose static constant erred by about 25% against measured oxides. That one was 1.6 to 1.8 times too high for five of nine films with much La or Zr, and only 0.4 to 0.6 of the four highest measured constants, those of Nb₂O₅, SrTa₂O₆, LaLuO₃ and a bismuth borate.", "electronic_dielectric_constant": 5.23, "static_dielectric_constant": 23.7, "mean_born_charges_e": {"Hf": 4.95, "N": -3.17, "O": -2.62, "Sc": 3.78, "Si": 3.46}}, "notes_on_the_results": {"remarks": ["2 of the 6 melts showed Bragg peaks at first, and ended amorphous only when cooled again, faster."]}, "run_times": ["r²SCAN+rVV10 relaxation, perturbation theory with a field and Allen–Feldman sums in our DFT code (105 atoms): 1,063 s on 16 vCPUs (AMD EPYC)."]}